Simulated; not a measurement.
{"series": "The ions of Ir(PF3)X, in the gas", "what_changes": "the ligand X", "about": "These values are gathered from the members' own records, and the series may have further members that aren't given here. A pair of members is compared in the methods that have both. The methods disagree on it if two put it in opposite orders, each by more than any stated margin, and it's otherwise too close to tell if one is within that margin. Signs are counted likewise. A percentage is null where the mean size is within the margin. Agreement between methods doesn't show that they're right.", "quantities": [{"quantity": "the vertical ionisation energy, in eV", "methods_and_checks": ["Single points in PySCF, in a triple-zeta basis with diffuse functions (quadruple zeta for CCSD(T)), on ωB97X-D3(BJ) structures, with a shared spin–orbit shift and, unless the value is vertical, zero-point energy. A member may never have been made. The check that follows covers only the members that are marked as within it. On 24 measured vertical ionisation energies of transition metals' compounds (d⁰ and d¹⁰ halides and oxides, metallocenes and two carbonyls), ωB97M-V is off by a mean of 0.22 eV (2.3%), which passes the limit of 5% that was set beforehand, as do its trends."], "members": [{"member": "IrCp(PF3) (X = Cp)", "note": "The singlet of IrCp(PF3) lies too close to its triplet to be sure of its spin.", "ωB97M-V": 7.22, "PBE0-D3(BJ)": 7.23, "r²SCAN-D4": 7.28, "B2GP-PLYP-D3(BJ)": 7.2}, {"member": "IrH(PF3) (X = H)", "ωB97M-V": 8.09, "PBE0-D3(BJ)": 8.15, "r²SCAN-D4": 8.16, "B2GP-PLYP-D3(BJ)": 8.36, "CCSD(T)": 8.37}, {"member": "IrCl(PF3) (X = Cl)", "note": "The lowest state of IrCl(PF3)⁺ at the neutral's structure differs from the neutral's by more than one electron's orbital, so a spectrum's first strong band may be another's.", "ωB97M-V": 9.77, "PBE0-D3(BJ)": 9.66, "r²SCAN-D4": 9.57, "B2GP-PLYP-D3(BJ)": 9.8, "CCSD(T)": 9.85}], "agreement": {"margin": 0.05, "all methods": {"on_each_member's_sign": {"agree": 3, "disagree": 0}, "on_each_pair's_order": {"agree": 3, "disagree": 0}}, "PBE0-D3(BJ) against ωB97M-V": {"on_each_member's_sign": {"agree": 3, "disagree": 0}, "on_each_pair's_order": {"agree": 3, "disagree": 0}, "mean_difference": -0.0133, "mean_absolute_difference_as_percent_of_the_mean_size": 0.7, "mean_absolute_difference_in_changes_between_members_as_percent_of_their_mean_size": 6.7}, "r²SCAN-D4 against ωB97M-V": {"on_each_member's_sign": {"agree": 3, "disagree": 0}, "on_each_pair's_order": {"agree": 3, "disagree": 0}, "mean_difference": -0.0233, "mean_absolute_difference_as_percent_of_the_mean_size": 1.3, "mean_absolute_difference_in_changes_between_members_as_percent_of_their_mean_size": 10.6}, "B2GP-PLYP-D3(BJ) against ωB97M-V": {"on_each_member's_sign": {"agree": 3, "disagree": 0}, "on_each_pair's_order": {"agree": 3, "disagree": 0}, "mean_difference": 0.0933, "mean_absolute_difference_as_percent_of_the_mean_size": 1.3, "mean_absolute_difference_in_changes_between_members_as_percent_of_their_mean_size": 11.4}, "CCSD(T) against ωB97M-V": {"on_each_member's_sign": {"agree": 2, "disagree": 0}, "on_each_pair's_order": {"agree": 1, "disagree": 0}, "mean_difference": 0.18, "mean_absolute_difference_as_percent_of_the_mean_size": 2.0, "mean_absolute_difference_in_changes_between_members_as_percent_of_their_mean_size": 11.9}}}, {"quantity": "the adiabatic ionisation energy, in eV", "methods_and_checks": ["Single points in PySCF, in a triple-zeta basis with diffuse functions (quadruple zeta for CCSD(T)), on ωB97X-D3(BJ) structures, with a shared spin–orbit shift and, unless the value is vertical, zero-point energy. A member may never have been made. Each ion has the lowest form that any start reached. Other isomers weren't searched for, and may lie lower. The check that follows covers only the members that are marked as within it. On 23 measured adiabatic ionisation energies of transition metals' compounds (small oxides, carbonyls, Cp compounds and three monofluorides), ωB97M-V is off by a mean of 0.22 eV (2.9%), which passes the limit of 5% that was set beforehand, as do its trends."], "members": [{"member": "IrCp(PF3) (X = Cp)", "note": "The singlet of IrCp(PF3) lies too close to its triplet to be sure of its spin.", "ωB97M-V": 6.88, "PBE0-D3(BJ)": 6.88, "r²SCAN-D4": 6.99, "B2GP-PLYP-D3(BJ)": 6.85}, {"member": "IrH(PF3) (X = H)", "ωB97M-V": 7.82, "PBE0-D3(BJ)": 7.9, "r²SCAN-D4": 7.95, "B2GP-PLYP-D3(BJ)": 8.1, "CCSD(T)": 8.09}, {"member": "IrCl(PF3) (X = Cl)", "ωB97M-V": 8.84, "PBE0-D3(BJ)": 8.79, "r²SCAN-D4": 8.67, "B2GP-PLYP-D3(BJ)": 8.79, "CCSD(T)": 8.77}], "agreement": {"margin": 0.05, "all methods": {"on_each_member's_sign": {"agree": 3, "disagree": 0}, "on_each_pair's_order": {"agree": 3, "disagree": 0}}, "PBE0-D3(BJ) against ωB97M-V": {"on_each_member's_sign": {"agree": 3, "disagree": 0}, "on_each_pair's_order": {"agree": 3, "disagree": 0}, "mean_difference": 0.01, "mean_absolute_difference_as_percent_of_the_mean_size": 0.6, "mean_absolute_difference_in_changes_between_members_as_percent_of_their_mean_size": 6.6}, "r²SCAN-D4 against ωB97M-V": {"on_each_member's_sign": {"agree": 3, "disagree": 0}, "on_each_pair's_order": {"agree": 3, "disagree": 0}, "mean_difference": 0.0233, "mean_absolute_difference_as_percent_of_the_mean_size": 1.7, "mean_absolute_difference_in_changes_between_members_as_percent_of_their_mean_size": 15.3}, "B2GP-PLYP-D3(BJ) against ωB97M-V": {"on_each_member's_sign": {"agree": 3, "disagree": 0}, "on_each_pair's_order": {"agree": 3, "disagree": 0}, "mean_difference": 0.0667, "mean_absolute_difference_as_percent_of_the_mean_size": 1.5, "mean_absolute_difference_in_changes_between_members_as_percent_of_their_mean_size": 16.8}, "CCSD(T) against ωB97M-V": {"on_each_member's_sign": {"agree": 2, "disagree": 0}, "on_each_pair's_order": {"agree": 1, "disagree": 0}, "mean_difference": 0.1, "mean_absolute_difference_as_percent_of_the_mean_size": 2.0, "mean_absolute_difference_in_changes_between_members_as_percent_of_their_mean_size": 33.3}}}, {"quantity": "the adiabatic electron affinity, in eV", "methods_and_checks": ["Single points in PySCF, in a triple-zeta basis with diffuse functions (quadruple zeta for CCSD(T)), on ωB97X-D3(BJ) structures, with a shared spin–orbit shift and, unless the value is vertical, zero-point energy. A member may never have been made. Each ion has the lowest form that any start reached. Other isomers weren't searched for, and may lie lower. The check that follows covers only the members that are marked as within it. On 36 measured adiabatic electron affinities of transition metals' compounds (mostly oxides and carbonyls, with only two halides), ωB97M-V is off by a mean of 0.20 eV (9.8%), which passes the limit of 12% that was set beforehand, as do its trends."], "members": [{"member": "IrCp(PF3) (X = Cp)", "note": "The singlet of IrCp(PF3) lies too close to its triplet to be sure of its spin.", "ωB97M-V": 1.76, "PBE0-D3(BJ)": 1.73, "r²SCAN-D4": 1.75, "B2GP-PLYP-D3(BJ)": 1.96}, {"member": "IrH(PF3) (X = H)", "note": "The spin–orbit shift, which is only rough for a transition metal's ions, is 0.32 eV for this value.", "ωB97M-V": 2.32, "PBE0-D3(BJ)": 2.2, "r²SCAN-D4": 2.19, "B2GP-PLYP-D3(BJ)": 2.22, "CCSD(T)": 2.14}, {"member": "IrCl(PF3) (X = Cl)", "ωB97M-V": 3.33, "PBE0-D3(BJ)": 3.27, "r²SCAN-D4": 3.34, "B2GP-PLYP-D3(BJ)": 3.57, "CCSD(T)": 3.51}], "agreement": {"margin": 0.05, "all methods": {"on_each_member's_sign": {"agree": 3, "disagree": 0}, "on_each_pair's_order": {"agree": 3, "disagree": 0}}, "PBE0-D3(BJ) against ωB97M-V": {"on_each_member's_sign": {"agree": 3, "disagree": 0}, "on_each_pair's_order": {"agree": 3, "disagree": 0}, "mean_difference": -0.07, "mean_absolute_difference_as_percent_of_the_mean_size": 2.8, "mean_absolute_difference_in_changes_between_members_as_percent_of_their_mean_size": 5.7}, "r²SCAN-D4 against ωB97M-V": {"on_each_member's_sign": {"agree": 3, "disagree": 0}, "on_each_pair's_order": {"agree": 3, "disagree": 0}, "mean_difference": -0.0433, "mean_absolute_difference_as_percent_of_the_mean_size": 2.0, "mean_absolute_difference_in_changes_between_members_as_percent_of_their_mean_size": 8.9}, "B2GP-PLYP-D3(BJ) against ωB97M-V": {"on_each_member's_sign": {"agree": 3, "disagree": 0}, "on_each_pair's_order": {"agree": 3, "disagree": 0}, "mean_difference": 0.113, "mean_absolute_difference_as_percent_of_the_mean_size": 7.3, "mean_absolute_difference_in_changes_between_members_as_percent_of_their_mean_size": 21.7}, "CCSD(T) against ωB97M-V": {"on_each_member's_sign": {"agree": 2, "disagree": 0}, "on_each_pair's_order": {"agree": 1, "disagree": 0}, "mean_difference": 0.0, "mean_absolute_difference_as_percent_of_the_mean_size": 6.4, "mean_absolute_difference_in_changes_between_members_as_percent_of_their_mean_size": 35.6}}}, {"quantity": "the peak of the total cross section for ionisation by electrons, in Å²", "methods_and_checks": ["The binary-encounter-Bethe (BEB) model, on PySCF's Hartree–Fock orbitals with its threshold moved to DFT's ionisation energy, or on G₀W₀'s levels from ωB97X-D3(BJ). Both have core potentials beyond Ne. On 1 measured peak cross section of a transition metal's compound, BEB on Hartree–Fock's levels is off by 0.30 Å² (2.0%), but that is too few to judge."], "members": [{"member": "IrCp(PF3) (X = Cp)", "note": "The singlet of IrCp(PF3) lies too close to its triplet to be sure of its spin.", "BEB on Hartree–Fock's levels": 20.8, "BEB on G₀W₀'s levels": 25.0}, {"member": "IrH(PF3) (X = H)", "BEB on Hartree–Fock's levels": 12.1, "BEB on G₀W₀'s levels": 14.3}, {"member": "IrCl(PF3) (X = Cl)", "BEB on Hartree–Fock's levels": 13.3, "BEB on G₀W₀'s levels": 15.6}], "agreement": {"BEB on G₀W₀'s levels against BEB on Hartree–Fock's levels": {"on_each_member's_sign": {"agree": 3, "disagree": 0}, "on_each_pair's_order": {"agree": 3, "disagree": 0}, "mean_difference": 2.9, "mean_absolute_difference_as_percent_of_the_mean_size": 18.8, "mean_absolute_difference_in_changes_between_members_as_percent_of_their_mean_size": 23.0}}}, {"quantity": "the mean static electronic polarisability, in Å³", "methods_and_checks": ["ωB97M-V without its VV10 term, in PySCF, with all electrons in x2c-TZVPPall and diffuse functions. The polarisability is the electronic part alone, from the dipole in small static fields. The check that follows covers only the members that are marked as within it. On 16 measured polarisabilities (of hydrides, halides, three metallocenes and OsO4), ωB97M-V is off by a mean of 0.31 Å³ (3.6%), which passes the limit of 6% that was set beforehand, as do its trends."], "members": [{"member": "IrCp(PF3) (X = Cp)", "note": "The singlet of IrCp(PF3) lies too close to its triplet to be sure of its spin.", "ωB97M-V": 17.2}, {"member": "IrH(PF3) (X = H)", "ωB97M-V": 9.69}, {"member": "IrCl(PF3) (X = Cl)", "ωB97M-V": 11.6}]}]}